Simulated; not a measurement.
{"formula": "YTi2Nb", "space_group": "P4/mmm", "property": "magnetic ground state among collinear orders", "method": {"name": "r²SCAN", "program": "dft", "known_error": "On metals with no moment on V to Ni or in an f shell in our tests, it told rightly whether a magnet has a net moment or is an antiferromagnet in 4 of 7, gave moments to 7 of 18 that have no magnetic order, and made weak magnets' moments several times too large. Its competing phases and elements may have used any of our builds. Put on one zero, their energies agreed within 0.13 meV per atom in nine of ten, but about one magnetic run in fifty ended in another state."}, "notes": ["The moments are spins alone, and a site's is that within a sphere whose radius is about 0.4 of its atom's shortest bond.", "r²SCAN can give a metal moments that are too large, or that the real one lacks, and can choose the wrong order."], "caution": "Some of these results are doubtful; see the notes after them.", "structure": {"cell": {"a": 3.449, "c": 7.107}, "sites": [["Y", "1a", 0, 0, 0], ["Ti", "2h", 0.5, 0.5, 0.3027], ["Nb", "1b", 0, 0, 0.5]], "relaxed_in": "r²SCAN", "starting_structure": "a calculated one from the Alexandria database"}, "values": {"magnetic_order": "antiferromagnetic", "kind_of_order_is_decided_in_this_method": true, "net_moment_μB_per_formula_unit": 0.0, "site_moments_μB": {"Ti": [0.93, -0.93]}, "list_of_orders": [{"order": "the ground state's order (spins opposed in all of the Ti–Ti pairs at 2.80 Å and all at 4.30 Å)", "energy_meV_per_magnetic_atom": -51}, {"order": "no moments", "energy_meV_per_magnetic_atom": 0}]}, "ground_state": {"method": "r²SCAN", "program": "dft", "energy_above_hull_meV_per_atom": 118}, "notes_on_the_results": {"notes": ["By their coarse meshes of k-points, the list's energies can be several meV off.", "Spins are opposed in all of the Ti–Ti pairs at 2.80 Å and in all at 3.45 Å. The spins form alternating (112) layers, 2.0 Å apart.", "This is the lowest state found from 21 collinear starts. The list's distances and energies, per Ti, are from rougher runs with fewer k-points, on one structure close to the final one. With the two compared states relaxed and with the full k-points, this state lies 43 meV per Ti below the state without moments."]}}